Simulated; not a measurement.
{"formula": "KVO3", "space_group": "Pbcm", "property": "the electronic and static permittivities, Born charges and optical vibrations at Γ", "method": {"name": "the dielectric response, starting from the crystal as relaxed in revPBE", "program": "our DFT code", "run_in": "revPBE", "as_run": ["Our DFT code calculated the response to a field and the vibrations at Γ by perturbation theory in revPBE, for the relaxed crystal."], "by_quantity": ["birefringence: revPBE, of the electrons alone, at long wavelengths; in size", "refractive index: revPBE, of the electrons alone, at long wavelengths"], "in_general": "Perturbation theory gives the electronic permittivity and, except in most magnets, the Born charges. Where it can't take the ground state's functional, another stands in. Harmonic vibrations give the ions' part. Against measurements, r²SCAN's electronic permittivity was typically 5% off (HSE06's 2%), at worst 31% high or 66% low, and the top frequency 3%. Across 120 crystals, r²SCAN's static permittivity was typically 4% off below 20, and 21% above. Our DFT code gives the electrons' response and force constants. A repeat uses VASP. Our own scripts take slopes where runs give only forces or Berry phases, impose symmetry and sum rules, find the modes, and apply Gonze and Lee's formulas."}, "notes": ["Our DFT code calculated the response to a field and the vibrations at Γ by perturbation theory in revPBE, for the relaxed crystal."], "caution": "Some of these results are doubtful; see the notes after them.", "structure": {"cell": {"a": 5.533, "b": 11.401, "c": 5.812}, "sites": [["K", "4d", 0.0525, 0.1042, 0.25], ["V", "4d", 0.4963, 0.8349, 0.25], ["O", "4c", 0.4054, 0.25, 0], ["O", "4d", 0.1986, 0.8547, 0.25], ["O", "4d", 0.3609, 0.4618, 0.25]], "relaxed_in": "revPBE", "starting_structure": "a measured one from the Crystallography Open Database"}, "values": {"electronic_permittivity": 2.95, "static_permittivity": null, "refractive_index": 1.717, "birefringence": 0.16, "lowest_optical_vibration_at_Γ_in_cm⁻¹": -16, "highest_vibration_at_Γ_without_the_longitudinal_shift_in_cm⁻¹": 956, "highest_vibration_at_Γ_with_the_longitudinal_shift_in_cm⁻¹": 977}, "notes_on_the_results": {"notes": ["Electronic permittivity ε∞, with the ions held: 2.70 along a, 2.90 along b and 3.25 along c, with a mean of 2.95. Well below the gap and above the vibrations, the mean gives a refractive index of 1.717, and the birefringence is 0.160.", "Born charges in e, as means over directions: K +1.28 (principal values +1.11, +1.27 and +1.47), V +3.51 (principal values +2.72, +3.23 and +4.57), O1 −2.14 (principal values −4.93, −0.77 and −0.71), O2 −1.27 (principal values −2.33, −0.83 and −0.66), O3 −1.38 (principal values −2.64, −0.86 and −0.64).", "The static permittivity is too unsure to count as a result. A polar vibration, at 16i cm⁻¹, is too near zero to tell whether the crystal would distort, since for such a vibration a real frequency under 26 cm⁻¹ can't be told from an imaginary one. From the electrons and the real vibrations alone, the static permittivity would be 10.4 along a, 8.67 along b and 6.02 along c, with a mean of 8.35.", "Optical vibrations at Γ, without the longitudinal shift, run from 16i to 956 cm⁻¹, and number 57. The lowest one's kinetic energy is 57% K and 35% O, and the highest one's 76% O and 24% V. With the field that a long polar wave brings, the highest frequency in any direction is 977 cm⁻¹, and that vibration's kinetic energy is 69% O and 31% V.", "By site, the lowest vibration's kinetic energy is 57% K and 23% O3."], "on_the_method": {"caveats": ["The static permittivity is too unsure to count as a result. A polar vibration, at 16i cm⁻¹, is too near zero to tell whether the crystal would distort, since for such a vibration a real frequency under 26 cm⁻¹ can't be told from an imaginary one."]}}, "run_times": {"this_calculation": ["Our DFT code, revPBE DFPT Γ-point phonons, permittivity and Born charges with their ground state (20 atoms, 24 k-points, 24-point k-mesh for the density and further k-points of its own for the field's response): 24 s on 16 vCPUs (AMD EPYC)."]}}